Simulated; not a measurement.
{"formula": "Rb3NaU2Se6", "space_group": "C2/m", "property": "plasma frequency and Fermi velocity", "method": {"name": "r²SCAN+rVV10", "program": "The DFT code and BoltzTraP2 26.3.1", "known_error": "In our tests on 28 metals, its plasma frequencies missed the measured ones by 13% in the median and were mostly too high, most of all in the magnets Fe and FeSn, at 1.7 and 2.6 times the measured."}, "notes": ["BoltzTraP2 interpolated the bands from 3274 irreducible k-points. The sums over the Fermi surface are at 300 K, without spin–orbit coupling. The plasma frequency is Drude's, unscreened. All electrons are taken to have one mean free path λ, which isn't calculated. Correlations that make electrons heavier are left out.", "In reality an actinide's 5f bands are much changed by spin–orbit coupling and by correlation, which are left out, so these figures are only a rough guide wherever those bands reach the Fermi level.", "These are the figures of the magnetic order that is given, and can change much with that order.", "The remaining notes are on the crystal's structure and ground state.", "A partly filled 5f shell has several states in r²SCAN, and a calculation can end in one that is up to 0.1 eV per atom above the lowest, with another gap and another ranking of the magnetic orders.", "The ground state's moments on uranium are the spins alone, without the orbital moments that spin–orbit coupling brings. The real moments on uranium, and their order, may be quite different, or they may vanish.", "r²SCAN puts the filled 5f levels of uranium too high and the empty ones too low, which can close a gap, and then makes its magnetic order unreliable.", "The ground state's two gaps alone don't show whether spin–orbit coupling has inverted the bands.", "r²SCAN+rVV10 can give a metal moments that are too large, or that the real one lacks, and can choose the wrong order."], "caution": "Some of these results are doubtful; see the notes after them.", "values": {"plasma_frequency_eV": 0.35, "rms_fermi_velocity_1e5_m_per_s": 1.1, "resistivity_times_mean_free_path_1e-16_ohm_m2": 457, "lowest_plasma_frequency_eV": 0.06, "highest_plasma_frequency_eV": 0.48, "resistivity_times_mean_free_path_along_best_axis_1e-16_ohm_m2": 255, "resistivity_times_mean_free_path_along_worst_axis_1e-16_ohm_m2": null, "spin_polarisation_of_current_percent": 100}, "structure": {"cell": {"a": 7.403, "b": 12.808, "c": 8.23, "beta": 107.27}, "sites": [["Rb", "2a", 0, 0, 0], ["Rb", "4g", 0, 0.3436, 0], ["Na", "2d", 0, 0.5, 0.5], ["U", "4h", 0, 0.1675, 0.5], ["Se", "4i", 0.2104, 0, 0.695], ["Se", "8j", 0.2453, 0.3214, 0.7006]], "relaxed_in": "r²SCAN+rVV10", "starting_structure": "a calculated one from the Alexandria database"}, "ground_state": {"method": "r²SCAN+rVV10", "program": "dft", "energy_above_hull_meV_per_atom": 0, "magnetic_order": "ferromagnetic"}, "notes_on_the_results": {"notes": ["Those differ slightly, which adds to the error of any difference between the runs, and can by itself fail a check.", "The plasma frequency is 0.48 eV along a, 0.38 along b and 0.06 normal to the ab plane, with a root mean square of 0.35.", "The resistivity times λ is 255 × 10⁻¹⁶ Ω m² along a, 388 along b and 13000 normal to the ab plane, with a harmonic mean of 457. A product of over 999 isn't given as a value, since it is only rough, and the k-mesh's noise can make it far too low.", "The mean plasma frequency is 0.35 eV for the majority spin and 0.00 eV for the minority spin, which add in squares. In these sums the two spins have 0.12 and 0.00 states per eV and atom. With one relaxation time, the current's spin polarisation is 100%, in favour of the majority spin.", "A plasma frequency under 0.2 eV may be mostly the k-mesh's noise.", "In this method it has few carriers, whose number rests on a slight overlap of the bands, so these figures are only rough.", "The remaining notes are on the crystal's structure and ground state.", "The gap depends on the magnetic order: on the k-points of the final runs in r²SCAN+rVV10, an order with opposed spins at +18.9 meV per U has a gap of about 0.4 eV, where the given order has none.", "The ground state's bands, in r²SCAN+rVV10, touch or overlap only slightly, and that functional can close a real gap."]}, "run_times": {"this_property": ["r²SCAN+rVV10 single point with band energies, 20 runs (12 atoms, 240 k-points, spin-polarised): from 40 s (bands at 63 k-points) to 4.3 min (bands at 655 k-points) on 16 vCPUs, summing to 55 min.", "r²SCAN+rVV10 single point with band energies, 14 runs (12 atoms, 240 k-points, spin-polarised): from 2.3 min (bands at 159 k-points) to 8.1 min (bands at 654 k-points) on 16 vCPUs (Intel Xeon), summing to 72 min.", "BoltzTraP2, band interpolation and Boltzmann transport, 4 runs (12 atoms, 4 bands): from 2 s (63 irreducible k-points) to 8 s (1,162 irreducible k-points) on 4 vCPUs, summing to 14 s.", "BoltzTraP2, band interpolation and Boltzmann transport (12 atoms, 4 bands, 3,274 irreducible k-points): 23 s on 32 vCPUs (AMD EPYC).", "Together these used 34 vCPU-hours."]}}